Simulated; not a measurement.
{"formula": "SrCrTeO6", "space_group": "P-31c", "property": "orbital make-up of the electronic states", "method": {"name": "r²SCAN, with Löwdin's projections of the states", "program": "our DFT code", "known_error": "In our tests on 61 crystals, our DFT code and VASP agreed within 0.05 eV on a centre and 1 point on a share nine times in ten, but another choice of orbitals often changes a share by 10 to 60% of itself, and typically moves a centre by 0.1 eV, or by 0.3 for an early metal's d and 0.7 for a metal's p."}, "notes": ["Our DFT code projects the states on free atoms' orbitals, made orthogonal by Löwdin's method, and our own script averages over energy, so counts and shares are approximate.", "A shell's centre is the mean energy of the middle 80% of its filled states, over all its element's atoms, and its marks are the means around their 10% and 90% points. Its count includes its share of the bonds, so a formally empty shell has one too.", "What a shell has below the lowest energy that is counted, as in the 2s bands of N, O and F, is left out, so its count can be short.", "Energies are from the valence-band top, and states are counted down to −12 eV, or −17 for Te 5s. A shell may have gaps between its marks, so its centre is a mean and needn't be a level. Weight in a distant band can pull a mark far out, and the centre too.", "The shares of the highest filled and the lowest empty state are means over any states that are degenerate with them. Those within 0.3 eV can differ, since a flatter band nearby can outweigh that state.", "The rest of the states lies in shells that aren't named, such as most elements' outer s, or in no orbital, as between the atoms. Most metals' empty p shells aren't projected on, so their neighbours' counts and shares take in part of that weight.", "The empty d shell of Sr is projected on for the shares, and not for the counts.", "The d shell of Sr is wide enough to take in part of the neighbours' states, so its weight in the filled states can be too high.", "These states are calculated without spin–orbit coupling, which would split Te 5p.", "The remaining notes are on the crystal's structure and ground state.", "r²SCAN can choose the wrong magnetic order, or give one to a crystal that really has none."], "caution": "The crystal's structure or ground state is in some doubt; see the notes after the results.", "structure": {"cell": {"a": 5.118, "c": 10.789}, "sites": [["Sr", "2b", 0, 0, 0], ["Cr", "2c", "1/3", "2/3", 0.25], ["Te", "2d", "2/3", "1/3", 0.25], ["O", "12i", -0.0021, 0.3826, 0.6499]], "relaxed_in": "r²SCAN", "starting_structure": "a calculated one from the Alexandria database"}, "values": {"filled_shells": {"Cr 3d": {"electrons_per_atom": 3.9, "centre_eV": -2.83, "lower_mark_eV": -5.8, "upper_mark_eV": -0.1}, "Te 5s": {"electrons_per_atom": 0.7, "centre_eV": -9.73, "lower_mark_eV": -10.0, "upper_mark_eV": -7.2}, "Te 5p": {"electrons_per_atom": 1.2, "centre_eV": -5.93, "lower_mark_eV": -6.4, "upper_mark_eV": -3.7}, "O 2p": {"electrons_per_atom": 5.0, "centre_eV": -3.09, "lower_mark_eV": -5.9, "upper_mark_eV": -1.4}}, "shares_within_0.3_eV_of_the_valence_band_top_percent": {"Cr 3d": 55, "O 2p": 39, "Sr 4d": 1, "Te 5p": 1, "Te 5s": 1, "the rest": 3}, "shares_within_0.3_eV_of_the_conduction_band_bottom_percent": {"Cr 3d": 63, "O 2p": 31, "Te 5p": 1, "Sr 4d": 1, "Te 5s": 1, "the rest": 3}, "shares_of_the_highest_filled_state_percent": {"Cr 3d": 53, "O 2p": 42, "Sr 4d": 1, "the rest": 3}, "shares_of_the_lowest_empty_state_percent": {"Cr 3d": 64, "O 2p": 30, "Te 5p": 2, "Sr 4d": 1, "the rest": 3}}, "ground_state": {"method": "r²SCAN", "program": "our DFT code", "energy_above_hull_meV_per_atom": 13, "magnetic_order": "antiferromagnetic"}, "notes_on_the_results": {"notes": ["The remaining notes are on the crystal's structure and ground state.", "In its magnetic order, a distortion strains the crystal by up to 1.8% and shifts atoms by up to 0.07 Å, which is averaged out in the structure that is given.", "Without a U, the gap in r²SCAN of a compound with moments on an open d shell can be several times too narrow."]}, "run_times": {"this_property": ["Our DFT code, r²SCAN single point with density of states, 2 runs (36 atoms, 72 k-points, 462-point k-mesh for the density of states, spin-polarised): 5.0 to 5.3 min each on 16 vCPUs (AMD EPYC).", "Of these, the runs added for the analysis of the shells (methods run: r²SCAN) used 80 vCPU-minutes.", "Of these, the runs added for the analysis of the band edges (methods run: r²SCAN) used 86 vCPU-minutes.", "A calculation may also rest on runs that weren't added for it."]}}